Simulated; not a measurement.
{"kind": "the pinning of a ferroelectric domain wall by a point defect", "material": "AlN", "phase": "wurtzite (P6₃mc), whose non-polar parent has flat hexagonal layers. That phase is assumed, and needn't be the stable one, nor switch in practice", "condition": "on its own relaxed lattice", "wall": "180° wall on (11-20), the armchair inversion boundary", "defect": "Be in place of Al, with a charge of −1", "site": "at (0.333, 0.667, 0) of the non-polar parent's cell", "method": "Plane-wave PAW DFT at 0 K, with no applied field and no zero-point energy, in our DFT code, whose builds are named with the runs below. The main method is r²SCAN+rVV10, on whose forces the structures were relaxed. The periodic cell has 240 sites and two walls, and is 23 Å long. Its vectors are held at the clean cell's, midway through a step. The defect repeats every 9.9 Å along the wall, one to 107 Å², and every energy is for that area. A uniform background balances its charge, with no correction. Its images make a charged sheet, whose field can attract a wall that is more polarisable than a domain. One wall was put at 6 places, 1.6 Å apart. At each, the defect began on its own site, wherever the switching had carried that, and its diffusion wasn't searched. Deep in a domain the defect lies 7.0 Å or more from either wall. Each time DFT relaxed it, the learned potential PET-MAD then relaxed 11 shaken copies, and DFT tried the lowest other forms that it found, and those from the wall's other places, if any. A wall's stated distance leaves out any slide or lean of under a fifth of a step. At its lowest place, the host's moves and any empty site count from a clean cell whose wall lies only about there, which can shift them by 0.1 Å or more. A climbing elastic band joins each place to the next. It began on the clean wall's path, and on another too where PET-MAD found a lower one from other orders of the moving rows. The wall was held flat, so that all the rows of atoms in one plane reverse together, and PET-MAD proposed the band's steps. A wall that moves row by row meets lower barriers. The values in r²SCAN, PBEsol, LDA and HSE06 are single points on the main method's structures, stretched to each one's own lattice, which tend to agree better than separate relaxations would. Our DFT code's energies are on a shifted 2×2×1 k-mesh, at a cutoff of 540 eV (510 in HSE06). Its search for lower electronic states was on for each of those points, which were closed shells, without spin.", "numerical_checks": "For 55 cases in AlN, GaN and ZnO, a cell of 1.5 or 2 times the area, with longer columns, changed 54 bindings by 0.012 eV on average (7% of their mean size, and 0.15 eV at most, though some under 0.04 eV rose by half or more), and one by 0.22 eV, or 46% (GaN's N vacancy with a charge of +3, which took another form in the wider cell). But the barrier through the defect, less the clean wall's, fell in 46 of the 47 that have one, on average by about 100% of its mean size, and in nine enough to change its sign. For three defects in PbTiO₃, at 2.25 times the area, those two changes were 27% and 87%. For six at HfO₂'s Pbca wall, at twice the area, they were 7% and 104%, and for a charged vacancy the second changed sign. At another of HfO₂'s (010) walls three bindings fell by 8 to 38%, most for a charged vacancy that had held the wall partway through a step. So barriers, and such bindings, hold only for the cell that is named. Other walls of fluorites, and the niobates, hadn't been compared so. In 16 cases VASP's bindings on the same structures differed by 4% on average. Three times as many shaken copies changed none of 15 defects in AlN, HfO₂ and PbTiO₃ by over 1 meV, but shakes can miss a lower form altogether. Only fluorites can have had such starts, and the method says if they did. ", "series": ["The 180° wall on (11-20), the armchair inversion boundary, in AlN, on its own relaxed lattice, with a defect at (0.333, 0.667, 0) of the non-polar parent's cell, in a supercell of 240 sites, changing the defect"], "lab_check": "No measured barrier or binding energy was found, nor any directly measured wall energy, so those are unchecked. The main method met five of six marks on walls' structure and gap, which were set beforehand. At GaN's (10-10) wall one domain's Ga layers lie 7.5 pm along c from the other's N layers, against a measured 8 ± 1 (7% less), and the wall expands by 4.7 pm, against 0 ± 4, which is the miss (1.7% of the planes' spacing; Labat et al., doi:10.1021/acsnano.5b03857). That plane is lower than (11-20), as is seen. The gap there is unchanged within 0.4%, where luminescence suggests a fall of 0.55% (arXiv:1607.04036). That met its mark only barely, so small changes of a gap shouldn't be trusted. In GaN with 31% Sc, the steps between facing columns are 2% larger for the metals, and 15% smaller for N, than those imaged in a film that its authors modelled at that share (arXiv:2312.08645).", "frame": "The wall lies in the xy plane, with the domain A above it and B below, and a step moves it upwards, so that B grows. From the non-polar parent, A's cations are shifted against its anions towards +x, and B's towards −x, and at a 90° wall both towards +z as well. A row is a line of atoms along x.", "meanings": "The binding energy is how far the lowest of the wall's places lies below the defect deep in the domain that it prefers. It's about zero or negative for a defect that repels the wall. The highest climb is the largest rise from any place to a later one as the wall passes, where steps beyond those calculated are taken to have the clean barrier.", "binding_energy_eV": {"r²SCAN+rVV10": 0.127, "r²SCAN": 0.128, "PBEsol": 0.117, "LDA": 0.12, "HSE06": 0.127}, "energy_deep_in_B_less_that_deep_in_A_eV": {"r²SCAN+rVV10": 0.0, "r²SCAN": 0.0, "PBEsol": 0.0, "LDA": 0.0, "HSE06": 0.0}, "clean_wall's_barrier_eV": {"r²SCAN+rVV10": 2.042, "r²SCAN": 2.048, "PBEsol": 1.873, "LDA": 1.946, "HSE06": 2.017}, "barrier_of_the_step_through_the_defect_upwards_and_downwards_eV": {"r²SCAN+rVV10": [1.936, 1.936], "r²SCAN": [1.938, 1.938], "PBEsol": [1.79, 1.79], "LDA": [1.855, 1.855], "HSE06": [1.914, 1.914]}, "highest_climb_to_pass_the_defect_upwards_and_downwards_eV": {"r²SCAN+rVV10": [2.169, 2.187], "r²SCAN": [2.176, 2.195], "PBEsol": [1.99, 2.002], "LDA": [2.066, 2.078], "HSE06": [2.144, 2.16]}, "agreement": "The methods agree on the sign of the defect's binding energy to the wall, and span 9% of the largest value. The methods agree on the sign of the barrier of the step through the defect, as the mean of its two directions, less the clean wall's, and span 25% of the largest value. The methods agree on the sign of the highest climb to pass the defect, in the harder direction, less the clean wall's barrier, and span 12% of the largest value.", "as_the_wall_passes": {"states": ["defect deep in A", "wall 3.9 Å below the defect", "top of band 1", "wall 2.3 Å below the defect", "top of band 2", "wall 0.8 Å below the defect", "top of band 3", "wall 0.8 Å above the defect", "top of band 4", "wall 2.3 Å above the defect", "top of band 5", "wall 3.9 Å above the defect", "defect deep in B"], "energies_eV": {"r²SCAN+rVV10": [0.0, -0.002, 2.061, 0.004, 1.87, -0.127, 1.809, -0.127, 1.87, 0.004, 2.027, -0.002, 0.0], "r²SCAN": [0.0, -0.002, 2.067, 0.005, 1.874, -0.128, 1.811, -0.128, 1.874, 0.005, 2.034, -0.002, 0.0], "PBEsol": [0.0, -0.001, 1.885, 0.0, 1.722, -0.117, 1.674, -0.117, 1.722, 0.001, 1.858, -0.001, 0.0], "LDA": [0.0, -0.001, 1.958, 0.0, 1.782, -0.12, 1.735, -0.12, 1.782, 0.0, 1.931, -0.001, 0.0], "HSE06": [0.0, -0.002, 2.033, 0.003, 1.847, -0.127, 1.787, -0.127, 1.846, 0.003, 2.003, -0.002, 0.0]}}, "in_r²SCAN+rVV10": {"clean_wall_energy_mJ_per_m2": 299, "single_domain": {"lattice_Å": {"a": 3.104, "c": 4.973}, "change_of_polarisation_as_the_wall_passes_by_Berry_phases_µC_per_cm2": 269.7}, "deep_in_A": {"Be in place of Al": {"distances_to_the_nearest_counter_ions_Å": [1.82, 1.83, 1.84, 1.84, 3.13], "Bader_charge": 1.73}, "furthest_move_of_a_host_atom": "N, by 0.06 Å"}, "deep_in_B": {"Be in place of Al": {"distances_to_the_nearest_counter_ions_Å": [1.82, 1.83, 1.84, 1.84, 3.13], "Bader_charge": 1.73}, "furthest_move_of_a_host_atom": "N, by 0.06 Å"}, "at_the_lowest_of_the_wall's_places": {"Be in place of Al": {"distances_to_the_nearest_counter_ions_Å": [1.78, 1.82, 1.84, 1.84, 3.15], "Bader_charge": 1.73}, "furthest_move_of_a_host_atom": "Al, by 0.09 Å"}}, "from_the_last_filled_level_to_the_first_empty_one_on_the_k-mesh_deep_in_A_deep_in_B_and_at_the_lowest_place_eV": {"about": "The charged sheet bends the bands across this cell, which can narrow these by 1 eV or more, and in a squat cell its images can widen them. So they're neither the crystal's gap nor a lone defect's level.", "r²SCAN+rVV10": [5.12, 5.12, 4.92], "HSE06": [5.88, 5.88, 5.68], "with_the_walls_and_no_defect": {"r²SCAN+rVV10": 5.43, "HSE06": 6.19}}, "structure_in_r²SCAN+rVV10": {"about": "The atoms within 3.9 Å of the defect at the lowest of the wall's places, in Å from it.", "atoms": ["Be 0.000 0.000 0.000", "N -0.581 1.682 -0.020", "N -0.604 -0.899 1.464", "N 1.837 -0.017 0.000", "N -0.182 -0.907 -1.593", "Al 1.693 -0.923 -1.599", "Al 2.390 1.723 -0.012", "Al 2.417 -0.917 1.494", "Al -2.478 1.698 -0.003", "Al -0.038 2.619 1.484", "Al -0.041 -0.033 3.016", "Al -2.475 -0.918 1.480", "Al -0.040 -2.675 1.486", "N -3.148 -0.021 -0.006", "Al -0.697 2.643 -1.620", "Al -0.722 -2.662 -1.626", "Al -0.736 -0.031 -3.122", "N 1.854 2.666 1.524", "N 1.859 -0.027 3.074", "N -0.629 1.763 3.070", "N 1.853 -2.718 1.520", "N -0.143 1.759 -3.183", "N -0.624 -3.632 -0.014", "Al -3.203 -0.941 -1.631"]}, "run_times": ["r²SCAN+rVV10 relaxation of the unit cell in our DFT code, with starts or steps proposed by the learned potential PET-MAD, and its Berry phases (4 atoms): 26 s on 8 vCPUs (AMD EPYC).", "r²SCAN+rVV10 relaxations and elastic bands of a clean wall in our DFT code, with starts or steps proposed by the learned potential PET-MAD (60 atoms): 322 s on 8 vCPUs (AMD EPYC).", "r²SCAN+rVV10 single points in our DFT code, with a search for lower electronic states (60 atoms): 61 s on 8 vCPUs (AMD EPYC).", "r²SCAN+rVV10 relaxations and elastic bands of the clean wall in the defect's cell, in our DFT code, with starts or steps proposed by the learned potential PET-MAD (240 atoms): 3,493 s on 16 vCPUs (AMD EPYC).", "r²SCAN+rVV10 relaxations of the defect with the wall at one place, in our DFT code, with starts or steps proposed by the learned potential PET-MAD, 8 runs (240 atoms): 120 to 257 s each on 16 vCPUs (AMD EPYC, AMD EPYC 9755, Intel Xeon, Intel Xeon 6975P-C).", "r²SCAN+rVV10 relaxations in our DFT code, where the defect's forms at the wall's places differed, from each other's: 16 s on 16 vCPUs (Intel Xeon).", "r²SCAN+rVV10 elastic bands of one step of the wall, in our DFT code, with starts or steps proposed by the learned potential PET-MAD, 5 runs (240 atoms): 1,484 to 3,620 s each on 16 vCPUs (AMD EPYC 9755, Intel Xeon, Intel Xeon 6975P-C).", "r²SCAN+rVV10 single points in our DFT code, with a search for lower electronic states, 2 runs (240 atoms): 378 to 1,514 s each on 16 vCPUs (AMD EPYC, Intel Xeon).", "r²SCAN relaxation of the unit cell in our DFT code, with starts or steps proposed by the learned potential PET-MAD, and its Berry phases (4 atoms): 22 s on 8 vCPUs (AMD EPYC).", "r²SCAN single points in our DFT code, with a search for lower electronic states, 2 runs (240 atoms): 807 to 1,413 s each on 16 vCPUs (Intel Xeon).", "PBEsol relaxation of the unit cell in our DFT code, with starts or steps proposed by the learned potential PET-MAD, and its Berry phases (4 atoms): 20 s on 8 vCPUs (AMD EPYC).", "PBEsol single points in our DFT code, with a search for lower electronic states, 2 runs (240 atoms): 165 to 590 s each on 16 vCPUs (AMD EPYC).", "LDA relaxation of the unit cell in our DFT code, with starts or steps proposed by the learned potential PET-MAD, and its Berry phases (4 atoms): 17 s on 8 vCPUs (AMD EPYC).", "LDA single points in our DFT code, with a search for lower electronic states, 2 runs (240 atoms): 189 to 421 s each on 16 vCPUs (AMD EPYC, Intel Xeon).", "HSE06 relaxation of the unit cell in our DFT code, with starts or steps proposed by the learned potential PET-MAD (4 atoms): 19 s on 8 vCPUs (AMD EPYC).", "HSE06 single points in our DFT code, with a search for lower electronic states (240 atoms): 85 s on one H200.", "HSE06 single points in our DFT code, with a search for lower electronic states (240 atoms): 13,233 s on 16 vCPUs (Intel Xeon)."]}